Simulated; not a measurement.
{"formula": "Na2Mg(SeO4)2·2H2O", "space_group": "P-1", "property": "lattice thermal conductivity", "of": {"temperature_K": 600}, "method": {"name": "the phonons' Boltzmann equation with three-phonon, four-phonon and isotope scattering, and wave-like tunnelling between branches, on forces from r²SCAN", "program": "The DFT code, phono3py 4.13 and FourPhonon 1.3, with our own scripts for the force constants", "known_error": "In our tests near 300 K, some in PBEsol, crystals that were too anharmonic for this method or had imaginary modes came out at 0.3 to 4 times the measured value."}, "notes": ["The crystal is taken as perfectly ordered, and any mixing of its elements on one kind of site, as in a solid solution, would usually lower the conductivity, and greatly if their masses differ widely.", "An element's sites are numbered in the order in which the structure lists them.", "Wavevectors q are in the reciprocal axes of the conventional cell.", "The remaining notes are on the crystal's structure and ground state.", "The gap in r²SCAN is typically 20 to 30% too narrow, by our tests."], "caution": "Some of these results are doubtful; see the notes after them.", "structure": {"cell": {"a": 5.533, "b": 5.918, "c": 7.191, "alpha": 108.45, "beta": 98.67, "gamma": 107.39}, "sites": [["Na", "2i", 0.3405, 0.7171, 0.2521], ["Mg", "1a", 0, 0, 0], ["H", "2i", 0.079, 0.1545, 0.7002], ["H", "2i", 0.1419, 0.1202, 0.3901], ["Se", "2i", 0.3331, 0.6662, 0.7594], ["O", "2i", 0.068, 0.9588, 0.2703], ["O", "2i", 0.0912, 0.6678, 0.8705], ["O", "2i", 0.2846, 0.3643, 0.6274], ["O", "2i", 0.3501, 0.8319, 0.6163], ["O", "2i", 0.3919, 0.2301, 0.058]], "relaxed_in": "r²SCAN", "starting_structure": "a calculated one from the Open Quantum Materials Database"}, "values": {"conductivity_W_per_m_K": null}, "ground_state": {"method": "r²SCAN", "program": "dft", "energy_above_hull_meV_per_atom": 0, "magnetic_order": "none"}, "notes_on_the_results": {"notes": ["The conductivity isn't settled, since the calculation gives its phonons a mean width of 16.9% of their frequencies, counting none as over 100%, which is too wide for the method, whose limit is 8%. That width may be the method's error, since the crystal has stiff bonds, with phonons up to 3473 cm⁻¹, and where such bonds swing, as in a molecular ion, this method can overstate four-phonon scattering. Without four-phonon scattering, whose calculated rates are unsure once they are so high, the mean width would be 5.2%. The fitted force constants give no imaginary phonon.", "The solution itself came to 1.38 W/(m K), as a mean over directions. That and the figures below may be far off, and count as no values. In our tests, crystals that were too anharmonic mostly came out at 0.4 to 0.9 times their measured conductivities, but CuI at 4 times. The force constants were fitted to the forces in 142 randomly displaced supercells, with Born charges found by perturbation theory with r²SCAN.", "By direction, the solution came to 1.44 W/(m K) along a, 1.39 along b and 1.11 along c, and its principal values are 1.01, 1.44 and 1.68. The lowest lies 29° from c.", "The heat capacity is 3.13 MJ/(m³ K). In displacements as large as classical thermal motion's, the cubic forces are 27% of the harmonic ones. The strongest bonds set that figure, which says little of a loosely held atom. Over all the modes, most of which carry little heat, the phonons' widths are on average 16.9% of their frequencies, and would be 5.2% without four-phonon scattering. Four-phonon collisions make 35% of the scattering of those that carry the heat.", "Half of the heat is carried by phonons below 58 cm⁻¹, and nine tenths below 236, in a spectrum that reaches 3473 and whose widest gap runs from 1720 to 3278. Half is carried by free paths of over 4.1 nm, in modes that hold 0.68% of the heat capacity. Half is carried by phonons that are faster than 2.7 km/s, and half by those that live longer than 1.4 ps. These medians follow whichever modes still carry the heat, so more scattering can raise them.", "By frequency, in steps of 50 cm⁻¹ from zero, the shares of the heat are 41, 39, 6, 3, 3, 2, 1, 1 and 3%, with 3% above 450. By branch, counted from the lowest at each wavevector, the first 6 carry 24, 30, 23, 2, 1 and 1%, and the other 51 together 19%.", "These are the 8 modes with the largest shares of the heat on this mesh of 343 wavevectors, each with its number of equivalent wavevectors, its frequency, speed and lifetime, and their joint share: branch 2 at q = (0, 0, 1/7), ×2, 21 cm⁻¹, 2.8 km/s, 15 ps, 3.8%; branch 3 at q = (1/7, 0, −1/7), ×2, 50 cm⁻¹, 5.2 km/s, 2.5 ps, 2.6%; branch 2 at q = (1/7, −1/7, 0), ×2, 30 cm⁻¹, 2.9 km/s, 7.3 ps, 2.6%; branch 3 at q = (0, 0, 1/7), ×2, 36 cm⁻¹, 5.0 km/s, 3.2 ps, 2.5%; branch 1 at q = (1/7, −1/7, 0), ×2, 24 cm⁻¹, 2.8 km/s, 6.7 ps, 2.2%; branch 3 at q = (0, 1/7, −1/7), ×2, 43 cm⁻¹, 4.6 km/s, 2.7 ps, 2.1%; branch 3 at q = (1/7, −1/7, 0), ×2, 58 cm⁻¹, 5.3 km/s, 1.8 ps, 2.1%; branch 3 at q = (1/7, 0, 0), ×2, 48 cm⁻¹, 5.2 km/s, 1.8 ps, 2.0%. The modes nearest Γ also stand for the longer waves that the mesh misses, so their shares, and those of the lowest frequencies, depend on the mesh. The four-phonon rates are sampled at random, so the lifetime and share of a mode that is scattered mostly that way can be far off.", "It would be 31% higher without four-phonon scattering, the same with one isotope of each element, and the same by relaxation times. Tunnelling between modes gives 60% of it, or 0.83 W/(m K), which is left out of the shares of the heat above. Our own correction for the longest sound waves, which phono3py's mesh samples poorly, gives 7% of the conductivity. In grains of 100 nm, whose walls scatter every phonon, it is 1.34 W/(m K), or 97% as much. That includes 0.83 W/(m K) of tunnelling, which was calculated again with the walls' scattering added to the modes' widths. Of the heat in those grains, tunnelling aside, half is carried below 59 cm⁻¹ and nine tenths below 258, and the lowest three branches carry 75%. With tunnelling, the conductivity within such a grain is 1.40 W/(m K) along a, 1.35 along b and 1.08 along c. Tunnelling isn't calculated again for the mean values without four-phonon scattering and with one isotope of each element, but is held at 0.83 W/(m K).", "By the fitted force constants, the lowest optical mode at Γ is 78 cm⁻¹, with 48% of its kinetic energy on O (19% on O3 and 11% on O4), 41% on Se and 11% on Na; and the lowest mode of the waves that double the cell, at q = (0, 1/2, 1/2), is 48 cm⁻¹, with 44% of its kinetic energy on O (22% on O5 and 10% on O2) and 42% on Se. A mode can be low because its atoms are heavy, so these shares needn't show which atom is held most loosely.", "At 600 K its phonons are strongly damped. Heat then also shifts their frequencies, which is left out, and can change the value by a third or more. The widths and the four-phonon share may be too high, and the conductivity too low, since the crystal has stiff bonds, with phonons up to 3473 cm⁻¹, and where such bonds swing, as in a molecular ion, this method can overstate four-phonon scattering. Hydrogen's zero-point motion is large, and its effect on the force constants is left out. In our test, r²SCAN gave LiH 1.5 times its measured conductivity, and NaH 3 times a pressed pellet's.", "A separate calculation of its harmonic spectrum, by frozen waves, found no imaginary mode at its own wavevectors."]}, "run_times": {"this_property": ["Drawing of randomly displaced supercells: 2 s on 4 vCPUs (AMD EPYC).", "r²SCAN single point, 116 runs: from 6 s (95 atoms, 4 k-points) to 15 s (95 atoms, 6 k-points) on 16 vCPUs (AMD EPYC), summing to 19 min.", "r²SCAN single point, 30 runs: from 8 s to 19 s (both of those: 76 atoms, 4 k-points) on 4 vCPUs (AMD EPYC), summing to 6.7 min.", "r²SCAN DFPT permittivity and Born charges with their ground state (19 atoms, 48 k-points, further k-points of its own for the field's response): 14 s on 16 vCPUs (AMD EPYC).", "phono3py and FourPhonon, phonon Boltzmann transport with three-phonon scattering and randomly sampled four-phonon processes, after a fit of force constants to given forces (19 atoms, 343 three-phonon q-points): 15 min on 16 vCPUs (AMD EPYC).", "Together these used 9.6 vCPU-hours."]}}